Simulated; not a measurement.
{"formula": "NaMgF3", "space_group": "Pnma", "property": "relaxed structure and ground state", "method": {"name": "r²SCAN+D4", "program": "dft", "in_general": "The crystal is relaxed with density functional theory in a plane-wave PAW code, using r²SCAN+D4, with spin. That is r²SCAN, a meta-GGA functional, with the D4 correction for dispersion forces. DFT starts from a learned potential's guess (PET-MAD or PET-OMat) where that lies near the starting structure, and from the starting structure too where the guess goes far. A few collinear magnetic orders are tried wherever a moment survives, and the relaxation keeps the starting symmetry unless such an order lowers it. All this is at 0 K, for perfectly ordered crystals, without zero-point energy, spin–orbit coupling or a Hubbard U. D4 adds an attraction between pairs of atoms, whose strength goes by their elements, their numbers of neighbours and their estimated charges, and a term for triples. For many elements the pairs' strength can change abruptly with the number of neighbours, which put steps of up to 40 meV per atom in the energies of their measured crystals as we scaled the cells. Such steps turned up with Be, Na, Mg, K, Ca, Cr, Mn, Fe, Co, Ni, Rb, Sr, Tc, Ru, Pd, In, Sn, Cs, Ba, Eu, Re, Os, Tl and Pb, though seldom with some of them. Smaller ones, of up to about 7 meV per atom, also turned up with some of the other elements, most often Mo and W."}, "notes": ["The dispersion term of r²SCAN+D4 can change abruptly with an atom's number of neighbours. As we scaled measured crystals' cells, this put steps of up to 18 meV per atom in the energies of some with Na, and of up to 29 meV per atom in the energies of some with Mg. We didn't check this crystal or its elements' references for such a step. One could make its cell and energy wrong."], "structure": {"cell": {"a": 5.473, "b": 7.607, "c": 5.308}, "sites": [["Na", "4c", 0.0525, 0.25, 0.4859], ["Mg", "4a", 0, 0, 0], ["F", "4c", 0.4688, 0.25, 0.5956], ["F", "8d", 0.2038, 0.55, 0.7008]], "relaxed_in": "r²SCAN+D4", "starting_structure": "a measured one from the Crystallography Open Database", "before_relaxation": {"space_group": "Pnma", "cell": {"a": 5.489, "b": 7.669, "c": 5.362}, "sites": [["Na", "4c", 0.044, 0.25, 0.4906], ["Mg", "4a", 0, 0, 0], ["F", "4c", 0.4727, 0.25, 0.5863], ["F", "8d", 0.2041, 0.547, 0.703]]}}, "values": {"volume_Å3_per_atom": 11.05, "density_g_per_cm3": 3.13, "formation_energy_eV_per_atom": -3.537, "band_gap_eV": 8.08, "least_direct_gap_eV": 8.08, "magnetic_order": "none"}, "measured": ["Measured at 300 K: a = 5.489 Å, b = 7.669 Å and c = 5.362 Å (Mitchell et al., Physics and Chemistry of Minerals, 2007; COD 9010943). The relaxed volume is 2.1% smaller. In the measured cell, the relaxed fractional coordinates put every atom within 0.06 Å of its measured place."], "notes_on_the_results": {"notes": ["Relaxed NaMgF₃: space group Pnma, 20 atoms in the primitive cell, 11.05 Å³ per atom, 3.13 g/cm³", "Neighbours: Na has 8 F at 2.27 to 2.68 Å [1 more F at 3.12 Å]. Mg has 6 F at 1.98 Å [MgF₆ octahedron]. F1 has 2 Mg at 1.98 Å (149° apart) and 2 Na at 2.27 and 2.35 Å. F2 has 2 Mg at 1.98 Å (149° apart) and 3 Na (1 at 2.29, 1 at 2.53 and 1 at 2.68 Å). The shortest Na–Mg distance is 3.10 Å, Na–Na 3.71 Å and Mg–Mg 3.80 Å.", "Formation energy: −3.537 eV per atom, from bcc Na (space group Im-3m), hcp Mg (space group P6_3/mmc) and F₂ molecules.", "Magnetism: no moments survive from a start with parallel spins.", "Band gap (r²SCAN+D4): 8.08 eV, direct, at Γ. The valence bands are as high at a point near k = (0.03, 0.29, 0.03), to within 0.01 eV. Here k is in the reciprocal axes of the conventional cell."]}, "run_times": {"this_calculation": ["The learned potential PET-MAD, first guess at the structure, which DFT may not use (20 atoms): 10 s on 4 vCPUs (AMD EPYC).", "r²SCAN+D4 single point, 2 runs (20 atoms): 12 s (200 k-points) and 16 s (36 k-points, spin-polarised) on 4 vCPUs (AMD EPYC).", "r²SCAN+D4 relaxation (20 atoms, 36 k-points, 4 steps): 17 s on 4 vCPUs (AMD EPYC).", "r²SCAN+D4 single point with band energies (20 atoms, 36 k-points, bands at 72 k-points): 6 s on 16 vCPUs (AMD EPYC).", "r²SCAN+D4 single point with band energies (20 atoms, 36 k-points, bands at 11 k-points): 5 s on 4 vCPUs (AMD EPYC).", "Together these used 5.6 vCPU-minutes."]}}